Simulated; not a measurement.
{"formula": "MnTiO3", "space_group": "R-3", "property": "relaxed structure and ground state", "method": {"name": "PBE+U (U = 3.9 eV on Mn)", "program": "dft", "in_general": "The crystal is relaxed with density functional theory in a plane-wave PAW code, using PBE+U, with spin. That is PBE, a GGA functional, with Dudarev's U of 2.4 eV on V, 2.8 eV on Cr, 3.9 eV on Mn, 3.5 eV on Fe, 3.32 eV on Co, 6.2 eV on Ni, 4.38 eV on Mo and 6.2 eV on W. DFT starts from a learned potential's guess (PET-MAD or PET-OMat) where that lies near the starting structure, and from the starting structure too where the guess goes far. A few collinear magnetic orders are tried wherever a moment survives, and the relaxation keeps the starting symmetry unless such an order, or an order of the orbitals, lowers it. All this is at 0 K, for perfectly ordered crystals, without zero-point energy, spin–orbit coupling or long-range dispersion forces. Each U acts on the metal's d orbitals, made orthogonal to its neighbours' orbitals. The values are those that Wang et al. use (2021, Sci. Rep. 11, 15496), but we refitted V's, Cr's and Fe's to measured enthalpies, since theirs act on other orbitals and are too strong on these. With a U the d electrons can settle in several states, so the DFT code searches for the lowest within the cell. Where its orbitals have less symmetry than the crystal, the atoms are free to follow.", "caveats": ["The reference energies of O₂, F₂, Cl₂ and each metal with a U, and most values of U, were fitted to measured formation enthalpies, which may have included this crystal's."]}, "structure": {"cell": {"a": 5.187, "c": 14.506}, "sites": [["Mn", "6c", 0, 0, 0.1406], ["Ti", "6c", 0, 0, 0.3535], ["O", "18f", 0.0129, 0.3779, 0.9232]], "relaxed_in": "PBE+U (U = 3.9 eV on Mn)", "starting_structure": "a measured one from the Crystallography Open Database", "before_relaxation": {"space_group": "R-3", "cell": {"a": 5.139, "c": 14.286}, "sites": [["Mn", "6c", 0, 0, 0.1398], ["Ti", "6c", 0, 0, 0.3522], ["O", "18f", 0.0133, 0.3759, 0.9241]]}}, "values": {"volume_Å3_per_atom": 11.27, "density_g_per_cm3": 4.45, "formation_energy_eV_per_atom": -2.896, "band_gap_eV": 2.71, "least_direct_gap_eV": 2.78, "magnetic_order": "antiferromagnetic", "net_spin_moment_μB_per_formula_unit": 0.0, "largest_atomic_spin_moment_μB": 4.18}, "measured": ["Measured at an unlisted temperature: a = 5.139 Å and c = 14.286 Å (Liferovich and Mitchell, Physics and Chemistry of Minerals, 2005; COD 9007384). The relaxed volume is 3.5% larger. In the measured cell, the relaxed fractional coordinates put every atom within 0.02 Å of its measured place."], "notes_on_the_results": {"notes": ["Relaxed MnTiO₃: space group R-3, 10 atoms in the primitive cell, 11.27 Å³ per atom, 4.45 g/cm³", "Neighbours: Mn has 6 O (3 at 2.14 and 3 at 2.31 Å) [MnO₆ octahedron, angles 73 to 103°]. Ti has 6 O (3 at 1.88 and 3 at 2.12 Å) [TiO₆ octahedron, uneven bonds, angles 81 to 102°]. O has 2 Ti at 1.88 and 2.12 Å and 2 Mn at 2.14 and 2.31 Å. The shortest Ti–Ti distance is 3.05 Å, Mn–Ti 3.09 Å and Mn–Mn 3.09 Å.", "Formation energy: −2.896 eV per atom, from Mn's fitted energy, hcp Ti (space group P6_3/mmc) and O₂'s fitted energy.", "Magnetism: antiferromagnetic, with no net moment. Spins are opposed in all of the Mn–Mn pairs at 3.09 Å and in all at 4.08 Å. The spins form alternating (012) layers, 1.7 to 2.1 Å apart. The moments within atomic spheres, whose radii are about 0.4 of each atom's shortest bond and so grow with it, are Mn ±4.18 μB.", "This is the lowest state found from eight collinear starts. On the structure relaxed from parallel spins, rougher runs with fewer k-points give the states these energies in meV per Mn, by the share of Mn–Mn pairs that are opposed: this order (all at 3.10 Å and all at 4.03 Å), −33; all at 3.10 Å and none at 4.03 Å, −32; 2/3 at 3.10 Å and none at 4.03 Å, −24; 2/3 at 3.10 Å and all at 4.03 Å, −23; parallel, 0. With each relaxed and with the full k-points, this state lies 34 meV per Mn below parallel spins. The list leaves out further states, from −14.0 up.", "Occupations of the d shells' natural orbitals, out of 1 for each spin, with U = 3.9 eV on Mn: Mn, majority 1.00 × 2, 0.99, 0.98 × 2 and minority 0.08 × 2, 0.03 × 3.", "Band gap (PBE+U): 2.71 eV, indirect, from a point near k = (0.47, −0.09, 0.82) to a point near k = (0.09, 0.39, 0.56). The least direct gap is 2.78 eV, at a point near k = (0.04, 0.44, 0.18). Here k is in the reciprocal axes of the conventional cell."]}, "run_times": {"this_calculation": ["PBE+U single point, 11 runs (spin-polarised): from 3 s (20 atoms, 32 k-points, light settings) to 26 s (10 atoms, 7×7×7 k-mesh) on 4 vCPUs, summing to 2.0 min.", "PBE+U relaxation, 2 runs (10 atoms, 98 k-points, spin-polarised, 7 steps): 22 to 26 s each on 4 vCPUs (AMD EPYC).", "PBE+U single point with band energies (10 atoms, 7×7×7 k-mesh, bands at 92 k-points, spin-polarised): 8 s on 16 vCPUs (AMD EPYC).", "PBE+U single point with band energies, 2 runs (10 atoms, 7×7×7 k-mesh, spin-polarised): 31 s (bands at 45 k-points) and 35 s (bands at 52 k-points) on 4 vCPUs (AMD EPYC).", "Together these used 18 vCPU-minutes."]}}